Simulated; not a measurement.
{"formula": "SrTe", "space_group": "Fm-3m", "property": "point defect", "of": {"defect": "interstitial Te"}, "method": {"name": "r²SCAN+rVV10 supercell at one k-point, searched from several starting structures in PBEsol, corrected for its size, and set against HSE06's band edges", "program": "VASP 6.6.1, with our DFT code for the band edges and the permittivity, and pydefect 0.10.1 for the correction", "known_error": "This sort of defect wasn't checked systematically, but donors' levels deeper than 0.1 eV were 0.4 eV from measured ones on average, and anion vacancies' 0.6 eV; formation energies were 0.5 eV off for Schottky and Frenkel pairs, nearly all in halides, and a like calculation of neutral oxygen vacancies was 0.8 eV off."}, "notes": ["Charges from +2 to −2 were calculated, in a supercell of 54 atoms whose images lie 14.1 Å apart. There, at one mean-value k-point, away from Γ, VASP relaxed 13 defect structures with PBEsol, and then, with r²SCAN+rVV10, the best at each charge that the defect held. A relaxation stops, often at its first step in the second functional, once it is predicted to gain under 4 meV more in the first or 8 meV in the second, and that gain is counted. One that runs out of steps may have up to 50 meV left. The size correction (after Kumagai and Oba) uses a static permittivity of 10.2.", "Each charge's spin was chosen at a k-point that splits degenerate levels, and in PBEsol unless another came close there, so a higher one may be the true one. Only the nearest neighbours are listed, so longer bonds may be left out. HSE06 often makes so wide a gap too narrow, by a few tenths of an eV or, in the widest, by over 2 eV, so levels may lie further from one edge or both than is given, and one just inside the true gap may be missed. The edges' error also passes into the formation energies of charged states, and of those with a shallow or localised carrier.", "The remaining notes are on the crystal's structure and ground state.", "The gap in r²SCAN+rVV10 is typically 20 to 30% too narrow, by our tests.", "With spin–orbit coupling a gap in r²SCAN+rVV10 is usually too narrow, so it needn't be nearer the real one than the gap without."], "values": {"host_band_gap_eV": 2.45, "stable_charges": [1, 0], "transition_levels": [{"charges": "+1/0", "above_valence_band_eV": 0.32, "below_conduction_band_eV": 2.12}], "formation_energy_with_fermi_level_at_valence_band_top_eV": {"+2": 1.83, "+1": 1.8, "0": 2.12, "-1": 5.03, "-2": 7.6}, "formation_energy_with_fermi_level_in_mid_gap_eV": 2.12, "growth_for_these_energies": {"favours_the_defect": "most", "chemical_potentials_from_elements_at_0_K_eV": {"Te": 0.0}, "in_equilibrium_with": ["elemental Te"]}, "opposite_growth": {"chemical_potentials_from_elements_at_0_K_eV": {"Te": -4.08}, "in_equilibrium_with": ["elemental Sr"], "adds_to_formation_energy_eV": 4.08}, "unpaired_electrons": {"+1": 1, "0": 0}, "capture_of_a_carrier": {"charge_before": 1, "captures": "electron", "zero_phonon_line_eV": 2.12, "relaxation_energy_eV": 0.27, "mean_phonon_energy_meV": 16, "huang_rhys_factor": 17.3, "classical_barrier_to_nonradiative_capture_eV": 3.12, "emission_peak_if_radiative_eV": 1.85, "emission_width_at_300_K_eV": 0.28}}, "structure": {"cell": {"a": 6.666}, "sites": [["Sr", "4a", 0, 0, 0], ["Te", "4b", 0.5, 0.5, 0.5]], "relaxed_in": "r²SCAN+rVV10", "starting_structure": "a calculated one from the Materials Project"}, "ground_state": {"method": "r²SCAN+rVV10", "program": "our DFT code", "energy_above_hull_meV_per_atom": 0, "magnetic_order": "none"}, "notes_on_the_results": {"notes": ["Aligned by the mean electrostatic potential, HSE06's valence-band top lies 0.26 eV below r²SCAN+rVV10's, and its conduction-band bottom 0.13 eV above r²SCAN+rVV10's, whose gap is 2.05 eV with the supercell's settings. These values leave out spin–orbit coupling, which narrows the ground state's gap by 0.27 eV. Unless it is said below, a deep level stays put while those edges move, so its depth changes by that edge's shift.", "No negative state was found to be stable in the gap (though the crossing (0/−1) lies only 0.46 eV inside the conduction band).", "At a charge of 0, it has 2 Te at 2.90 to 2.95 Å and 2 Sr at 2.97 Å. At a charge of +1, with one unpaired electron and 45% of the atoms' spin on one Te, it has 2 Te at 2.89 to 2.92 Å and 2 Sr at 3.00 Å.", "At a charge of +2 it or the atoms near it can rearrange, but the best such structure that was found misses being stable by 0.04 eV where it comes nearest: it has 3 Te at 2.90 Å and 4 Sr at 3.02 to 3.50 Å, and one Sr atom has moved 1.0 Å away from it.", "At a charge of +1 the defect can capture an electron from the conduction-band bottom, which frees 2.12 eV. The atoms then move, by 2.8 amu^½ Å in mass-weighted distance, and give 0.27 eV to phonons, so the emission peaks at 1.85 eV. Of that relaxation, 0.14 eV is the correction for the cell's size, mostly for the ions' polarisation beyond it. The motion and its forces are only those within the cell. By the forces that set off that motion, the phonons' mean energy is 16 meV, and so the Huang–Rhys factor is 17. That makes the band 0.16 eV wide at half its height in the cold, and 0.28 eV at 300 K. The two states' parabolas cross 3.1 eV up, which is the classical barrier to capture without light. Any error in HSE06's gap passes into these energies. Stiff modes rule the phonons' mean energy, so the Huang–Rhys factor is a lower bound. In our tests in GaN, this method's emission peaks were 0.15 to 0.9 eV too low."]}, "run_times": {"this_property": ["Our DFT code, r²SCAN single point, 2 runs (2 atoms): 5 s (8×8×8 k-mesh) and 6 s (5×5×5 k-mesh) on 4 vCPUs (AMD EPYC).", "Our DFT code, r²SCAN single point with band energies, 4 runs (2 atoms): from 4 s (5×5×5 k-mesh, bands at 6 k-points) to 6 s (5×5×5 k-mesh, bands at 12 k-points) on 4 vCPUs (AMD EPYC), summing to 21 s.", "Our DFT code, HSE06 single point with band energies (2 atoms, 5×5×5 k-mesh, bands at 1 k-point): 5 s on 16 vCPUs (AMD EPYC).", "Our DFT code, r²SCAN DFPT Γ-point phonons, permittivity and Born charges with their ground state (2 atoms, 6×6×6 k-mesh, further k-points of its own for the field's response): 11 s on 4 vCPUs (AMD EPYC).", "pydefect, finite-size charge corrections, 14 runs: 2 to 3 s each on 4 vCPUs (AMD EPYC), summing to 40 s.", "Its runs, timed or not, include those on the perfect crystal, and any on an element, but not those behind its hull of competing phases."]}}